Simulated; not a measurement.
{"formula": "InVO4", "space_group": "Pnc2", "property": "phonon spectrum", "method": {"name": "harmonic phonons by finite displacements in r²SCAN", "program": "The DFT code for the forces and phonopy 4.13 for the interpolation, with our own scripts for the force constants and sums", "known_error": "In our tests of r²SCAN on insulators without moments, the highest optical frequency at Γ, without any longitudinal shift, was typically 1.3% from the measured one (91 crystals) and the entropy at 298 K 1.2% (62), with nine in ten within about 6 and 4%, but one soft polar mode was 30% too low."}, "notes": ["The force constants are from frozen waves at 8 distinct wavevectors, on a superlattice that is at least 9 Å across.", "The LO–TO splitting is from Born charges and ε∞ found by perturbation theory with r²SCAN.", "On a superlattice under 10 Å across the displacements may be off by 5% or more, since it has few of the long waves on which they rest.", "The sums over the modes are given whether or not the crystal survives to each temperature, and leave out anharmonicity and thermal expansion.", "An instability between the calculated wavevectors could be missed, as could a weak one to a uniform strain.", "The Debye temperature is that of a Debye spectrum with the same mean frequency, and can lie far from the usual one, which rests on the sound waves.", "The dispersion's lines are in the reciprocal axes of the conventional cell, and run from Γ up to the wave that doubles the primitive cell. A point with * is interpolated, which is least sure for the lowest branches, and can make a real mode imaginary. At ζ = 0 the longitudinal modes have their shift for that direction. On a superlattice under 10 Å across, a low mode with * can be off by half or more, as one was in our test of HfVGe.", "Wavevectors q are in the reciprocal axes of the conventional cell.", "The remaining notes are on the crystal's structure and ground state.", "In our tests on thirteen oxides of pentavalent V, the gap in r²SCAN was from 13% narrower than the measured one to 30% wider, and more often wider."], "structure": {"cell": {"a": 4.983, "b": 4.666, "c": 5.879}, "sites": [["In", "2a", 0, 0, 0], ["V", "2b", 0.5, 0, 0.3796], ["O", "4c", 0.2053, 0.1985, 0.2897], ["O", "4c", 0.35, 0.7393, 0.057]], "relaxed_in": "r²SCAN", "starting_structure": "a calculated one from the Alexandria database"}, "values": {"has_imaginary_modes": false, "highest_frequency_cm-1": 883, "optical_frequencies_at_gamma_cm-1": [122, 134, 152, 154, 157, 183, 188, 196, 246, 253, 292, 293, 316, 333, 350, 381, 390, 414, 426, 437, 440, 459, 500, 503, 535, 542, 595, 625, 666, 670, 790, 802, 883], "frequencies_at_zone_boundary_cm-1": {"q = (0, 0, 1/2)": [63, 63, 105, 105, 141, 141, 161, 161, 178, 178, 212, 212, 280, 280, 307, 307, 346, 346, 380, 380, 414, 414, 460, 460, 470, 470, 532, 532, 568, 568, 682, 682, 739, 739, 872, 872], "q = (0, 1/2, 1/2)": [82, 82, 134, 134, 153, 153, 184, 184, 199, 199, 224, 224, 246, 246, 312, 312, 328, 328, 368, 368, 432, 432, 448, 448, 479, 479, 516, 516, 595, 595, 644, 644, 752, 752, 881, 881], "q = (1/2, 0, 0)": [92, 107, 108, 109, 117, 156, 162, 166, 180, 197, 207, 243, 254, 255, 291, 319, 345, 350, 355, 369, 412, 437, 452, 459, 473, 475, 514, 530, 614, 626, 655, 676, 696, 789, 880, 881], "q = (1/2, 1/2, 1/2)": [95, 95, 108, 108, 138, 138, 161, 161, 194, 194, 228, 228, 247, 247, 326, 326, 348, 348, 353, 353, 429, 429, 453, 453, 492, 492, 508, 508, 614, 614, 672, 672, 736, 736, 869, 869], "q = (1/2, 1/2, 0)": [98, 98, 107, 107, 135, 135, 149, 149, 198, 198, 222, 222, 254, 254, 326, 326, 342, 342, 355, 355, 425, 425, 441, 441, 484, 484, 547, 547, 595, 595, 653, 653, 789, 789, 854, 854], "q = (0, 1/2, 0)": [106, 106, 126, 126, 150, 150, 166, 166, 184, 184, 214, 214, 267, 267, 313, 313, 329, 329, 358, 358, 418, 418, 455, 455, 467, 467, 524, 524, 616, 616, 633, 633, 797, 797, 872, 872], "q = (1/2, 0, 1/2)": [120, 120, 123, 123, 146, 146, 148, 148, 189, 189, 226, 226, 249, 249, 307, 307, 353, 353, 354, 354, 411, 411, 459, 459, 506, 506, 513, 513, 621, 621, 628, 628, 798, 798, 856, 856]}, "dispersion_cm-1": {"(ζ, 0, 0)": {"ζ = 0": [0, 0, 0, 122, 134, 152, 156, 157, 183, 196, 208, 246, 253, 292, 316, 320, 350, 358, 381, 390, 417, 426, 440, 440, 459, 500, 503, 535, 542, 625, 666, 670, 719, 790, 877, 883], "ζ = 1/4*": [55, 68, 106, 126, 140, 142, 153, 161, 170, 181, 207, 244, 253, 277, 319, 331, 335, 351, 368, 376, 417, 431, 433, 455, 469, 491, 520, 530, 560, 635, 654, 686, 703, 790, 879, 882], "ζ = 1/2": [92, 107, 108, 109, 117, 156, 162, 166, 180, 197, 207, 243, 254, 255, 291, 319, 345, 350, 355, 369, 412, 437, 452, 459, 473, 475, 514, 530, 614, 626, 655, 676, 696, 789, 880, 881]}, "(0, ζ, 0)": {"ζ = 0": [0, 0, 0, 122, 144, 154, 157, 183, 188, 192, 196, 246, 255, 292, 293, 318, 333, 351, 381, 390, 414, 429, 437, 440, 459, 500, 506, 542, 595, 606, 625, 666, 790, 802, 870, 883], "ζ = 1/4*": [57, 74, 102, 131, 149, 154, 156, 168, 177, 194, 204, 232, 255, 288, 302, 324, 329, 336, 365, 376, 417, 424, 441, 452, 471, 474, 522, 531, 599, 613, 626, 655, 794, 800, 871, 877], "ζ = 1/2": [106, 106, 126, 126, 150, 150, 166, 166, 184, 184, 214, 214, 267, 267, 313, 313, 329, 329, 358, 358, 418, 418, 455, 455, 467, 467, 524, 524, 616, 616, 633, 633, 797, 797, 872, 872]}, "(0, 0, ζ)": {"ζ = 0": [0, 0, 0, 122, 134, 152, 154, 170, 183, 188, 196, 253, 256, 292, 293, 316, 333, 350, 390, 391, 414, 426, 437, 441, 459, 503, 535, 536, 542, 595, 666, 670, 698, 802, 857, 883], "ζ = 1/4*": [32, 45, 79, 110, 126, 155, 165, 173, 176, 187, 189, 239, 264, 290, 299, 314, 334, 352, 383, 387, 418, 419, 445, 447, 464, 492, 535, 536, 549, 586, 671, 691, 693, 784, 862, 880], "ζ = 1/2": [63, 63, 105, 105, 141, 141, 161, 161, 178, 178, 212, 212, 280, 280, 307, 307, 346, 346, 380, 380, 414, 414, 460, 460, 470, 470, 532, 532, 568, 568, 682, 682, 739, 739, 872, 872]}}, "density_of_states": {"bin_width_cm-1": 50, "percent_of_modes": [0, 4, 10, 13, 7, 5, 10, 7, 8, 8, 6, 2, 6, 3, 2, 3, 1, 5]}, "mean_frequency_cm-1": 387, "mean_frequency_by_element_cm-1": {"In": 167, "V": 371, "O": 446}, "debye_temperature_of_the_mean_frequency_K": 743, "widest_gap_cm-1": 16, "branch_groups": [{"branches": 20, "range_cm-1": [0, 391], "kinetic_energy_percent": {"O": 52, "In": 29, "V": 19}}, {"branches": 16, "range_cm-1": [407, 883], "kinetic_energy_percent": {"O": 85, "V": 14}}], "zero_point_energy_meV_per_atom": 72.0, "vibrational_free_energy_meV_per_atom": {"50 K": 72, "100 K": 71, "200 K": 62, "298 K": 47, "600 K": -35, "1000 K": -197}, "vibrational_entropy_J_per_K_mol_atoms": {"50 K": 1.0, "100 K": 4.2, "200 K": 11.6, "298 K": 18.2, "600 K": 32.8, "1000 K": 44.8}, "isochoric_heat_capacity_J_per_K_mol_atoms": {"50 K": 2.5, "100 K": 7.2, "200 K": 14.3, "298 K": 18.4, "600 K": 22.8, "1000 K": 24.1}, "isochoric_specific_heat_at_298_K_J_per_g_K": 0.48, "mean_on_site_force_constant_N_per_m": {"In": 248, "V": 581, "O": 228}, "rms_displacement_along_one_axis_at_298_K_Å": {"In": 0.069, "V": 0.071, "O": 0.086}, "rms_displacement_along_one_axis_at_0_K_Å": {"In": 0.033, "V": 0.038, "O": 0.056}, "rms_displacement_by_axis_at_298_K_Å": {"In": {"a": 0.066, "b": 0.071, "c": 0.07}, "V": {"a": 0.06, "b": 0.071, "c": 0.08}, "O": {"a": 0.08, "b": 0.088, "c": 0.09}}}, "measured": ["Measured on InVO4 (Cmcm): highest zone-centre phonon 918 cm⁻¹ (Raman)."], "ground_state": {"method": "r²SCAN", "program": "dft", "energy_above_hull_meV_per_atom": 60, "magnetic_order": "none"}, "notes_on_the_results": {"notes": ["The optical frequencies at Γ are without the shift of the longitudinal modes, which takes none above the highest.", "The zone's boundary is listed only where a wave doubles the cell. The softest mode there has 51% of its kinetic energy on In, 24% on O and 24% on V.", "The remaining notes are on the crystal's structure and ground state.", "The crystal lies 60 meV per atom above another structure of this formula, a measured one (COD 2106117) in space group Cmcm."]}, "run_times": {"this_property": ["r²SCAN single point, 21 runs (12 atoms, 128 k-points): 15 to 45 s each on 4 vCPUs, summing to 8.1 min.", "r²SCAN single point, 64 runs (24 atoms): from 8 s to 27 s (both of those: 64 k-points) on 16 vCPUs, summing to 14 min.", "r²SCAN DFPT permittivity and Born charges with their ground state (12 atoms, 120 k-points, further k-points of its own for the field's response): 10 s on 16 vCPUs (AMD EPYC).", "phonopy, phonon spectrum and thermal properties from given force constants (12 atoms): 5 s on 4 vCPUs (Intel Xeon).", "phonopy, phonon density of states from given force constants (12 atoms): 2 s on 4 vCPUs (Intel Xeon).", "phonopy, phonon dispersion from given force constants (12 atoms): 1 s on 4 vCPUs (Intel Xeon).", "Together these used 4.4 vCPU-hours."]}}